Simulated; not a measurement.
{"formula": "Cd2SnO4", "space_group": "Pbam", "property": "relaxed structure and ground state", "method": {"name": "B3LYP", "program": "dft", "in_general": "The crystal is relaxed with density functional theory in a plane-wave PAW code, using B3LYP, a hybrid functional that was fitted to molecules, with a fifth of exact exchange, with spin. DFT starts from a learned potential's guess (PET-MAD or PET-OMat) where that lies near the starting structure, and from the starting structure too where the guess goes far. A few collinear magnetic orders are tried wherever a moment survives, and the relaxation keeps the starting symmetry unless such an order lowers it. All this is at 0 K, for perfectly ordered crystals, without zero-point energy, spin–orbit coupling, a Hubbard U or long-range dispersion forces. Here r²SCAN relaxes each crystal first and searches its magnetic orders. B3LYP then relaxes it again on a coarser k-mesh, and its energy is corrected to the usual mesh by the change that r²SCAN shows between the two. In HSE06, where we tested it, that leaves an error of about 2 meV per atom in an insulator, and up to 20 in a metal. Where both functionals give a crystal no moments and a gap of over 0.15 eV, and r²SCAN shows that the coarser mesh displaces its structure, that is corrected in the same way."}, "structure": {"cell": {"a": 5.607, "b": 10.141, "c": 3.228}, "sites": [["Cd", "4g", 0.0552, 0.3234, 0], ["Sn", "2b", 0, 0, 0.5], ["O", "4g", 0.2329, 0.0413, 0], ["O", "4h", 0.1398, 0.8113, 0.5]], "relaxed_in": "B3LYP", "starting_structure": "a measured one from the Crystallography Open Database", "before_relaxation": {"space_group": "Pbam", "cell": {"a": 5.546, "b": 9.888, "c": 3.193}, "sites": [["Cd", "4g", 0.058, 0.32, 0], ["Sn", "2b", 0, 0, 0.5], ["O", "4g", 0.21, 0.05, 0], ["O", "4h", 0.13, 0.81, 0.5]]}}, "values": {"volume_Å3_per_atom": 13.11, "density_g_per_cm3": 7.37, "formation_energy_eV_per_atom": -1.375, "band_gap_eV": 2.23, "least_direct_gap_eV": 2.23, "magnetic_order": "none"}, "measured": ["Measured at an unlisted temperature: a = 5.546 Å, b = 9.888 Å and c = 3.193 Å (Trömel, Zeitschrift für anorganische und allgemeine Chemie 371, 237, 1969; COD 1522049). The relaxed volume is 4.8% larger. In the measured cell, the relaxed fractional coordinates put every atom within 0.16 Å of its measured place."], "notes_on_the_results": {"notes": ["Relaxed Cd₂SnO₄: space group Pbam, 14 atoms in the primitive cell, 13.11 Å³ per atom, 7.37 g/cm³", "Neighbours: Cd has 6 O at 2.27 to 2.51 Å [CdO₆ trigonal prism]. Sn has 6 O (2 at 2.07 and 4 at 2.12 Å) [SnO₆ octahedron, angles 81 to 99°]. O1 has 2 Sn at 2.12 Å and 2 Cd at 2.27 and 2.51 Å. O2 has 1 Sn at 2.07 Å and 4 Cd (2 at 2.35 and 2 at 2.38 Å). The shortest Cd–Cd distance is 3.17 Å, Sn–Sn 3.23 Å and Cd–Sn 3.47 Å.", "DFT ends in this structure both from the starting structure and from a learned potential's guess. Those two relaxations were in r²SCAN, from whose result B3LYP went on.", "Formation energy: −1.375 eV per atom, from hcp Cd (space group P6_3/mmc), grey Sn (space group Fd-3m) and O₂ molecules.", "Magnetism: no moments.", "r²SCAN had relaxed the crystal to 12.68 Å³ per atom.", "Band gap (B3LYP): 2.23 eV, direct, at Γ. The valence bands are as high at the zone-boundary point k = (0, 0, 0.5), to within 0.01 eV. On this structure r²SCAN's gap is 1.01 eV, and direct. Here k is in the reciprocal axes of the conventional cell."]}, "run_times": {"this_calculation": ["r²SCAN single point (14 atoms, 60 k-points, spin-polarised): 15 s on 16 vCPUs (Intel Xeon).", "r²SCAN single point, 4 runs (14 atoms): from 8 s (60 k-points, spin-polarised) to 45 s (240 k-points) on 4 vCPUs, summing to 75 s.", "r²SCAN relaxation (14 atoms, 60 k-points, 5 steps): 4 s on 16 vCPUs (AMD EPYC).", "r²SCAN relaxation (14 atoms, 36 k-points, 6 steps): 10 s on 4 vCPUs (AMD EPYC 9R14).", "B3LYP relaxation (14 atoms, 30 k-points, 7 steps): 32 s on 16 vCPUs (AMD EPYC).", "r²SCAN single point with band energies (14 atoms, 60 k-points, bands at 90 k-points): 9 s on 16 vCPUs (Intel Xeon).", "r²SCAN single point with band energies, 2 runs (14 atoms, 60 k-points): 11 s (bands at 10 k-points) and 17 s (bands at 25 k-points) on 4 vCPUs.", "B3LYP single point with band energies (14 atoms, 135 k-points, bands at 2 k-points): 48 s on 16 vCPUs (Intel Xeon).", "Together these used 36 vCPU-minutes."]}}